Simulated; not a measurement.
{"formula": "Hf2AsPS2", "space_group": "Imm2", "property": "orbital make-up of the electronic states", "method": {"name": "r²SCAN, with Löwdin's projections of the states", "program": "our DFT code", "known_error": "In our tests on 61 crystals, our DFT code and VASP agreed within 0.05 eV on a centre and 1 point on a share nine times in ten, but another choice of orbitals often changes a share by 10 to 60% of itself, and typically moves a centre by 0.1 eV, or by 0.3 for an early metal's d and 0.7 for a metal's p."}, "notes": ["Our DFT code projects the states on free atoms' orbitals, made orthogonal by Löwdin's method, and our own script averages over energy, so counts and shares are approximate.", "A shell's centre is the mean energy of the middle 80% of its filled states, over all its element's atoms, and its marks are the means around their 10% and 90% points. Its count includes its share of the bonds, so a formally empty shell has one too.", "Energies are from the Fermi level, and states are counted down to −17 eV. A shell may have gaps between its marks, so its centre is a mean and needn't be a level. Weight in a distant band can pull a mark far out, and the centre too.", "Densities of states are of both spins, and are converged to about 5%, except beside narrow peaks and in dips. Those at the Fermi level are averaged over about 0.1 eV, so beside a steep edge they take in its tail.", "The rest of the states lies in shells that aren't named, such as most elements' outer s, or in no orbital, as between the atoms. Most metals' empty p shells aren't projected on, so their neighbours' counts and shares take in part of that weight.", "These states are calculated without spin–orbit coupling, which would split Hf 5d."], "values": {"filled_shells": {"Hf 5d": {"electrons_per_atom": 2.9, "centre_eV": null, "lower_mark_eV": null, "upper_mark_eV": -1.0}, "As 4s": {"electrons_per_atom": 1.6, "centre_eV": -10.95, "lower_mark_eV": -13.0, "upper_mark_eV": -5.6}, "As 4p": {"electrons_per_atom": 3.5, "centre_eV": -3.15, "lower_mark_eV": null, "upper_mark_eV": -0.9}, "P 3p": {"electrons_per_atom": 3.7, "centre_eV": -3.22, "lower_mark_eV": null, "upper_mark_eV": -1.0}, "S 3p": {"electrons_per_atom": 4.6, "centre_eV": -3.63, "lower_mark_eV": -5.7, "upper_mark_eV": -1.6}}, "states_at_the_fermi_level_per_eV_per_atom": 0.15, "mean_states_per_eV_per_atom_in_ranges_from_the_fermi_level": {"−1.5 to 0 eV": 0.4, "−0.3 to 0 eV": 0.17, "0 to 0.3 eV": 0.12, "0 to 1.5 eV": 0.12}, "shares_at_the_fermi_level_percent": {"Hf 5d": 57, "As 4p": 15, "P 3p": 12, "S 3p": 10, "As 4s": 1, "the rest": 5}, "states_at_the_fermi_level_per_eV_per_atom_of_its_element": {"Hf 5d": 0.26, "As 4s": 0.005, "As 4p": 0.13, "P 3p": 0.11, "S 3p": 0.045}}, "structure": {"cell": {"a": 3.576, "b": 12.307, "c": 4.982}, "sites": [["Hf", "4d", 0, 0.3643, 0], ["As", "2a", 0, 0, 0.2187], ["P", "2a", 0, 0, 0.7529], ["S", "4d", 0, 0.2867, 0.5005]], "relaxed_in": "r²SCAN", "starting_structure": "a calculated one from the Open Quantum Materials Database"}, "ground_state": {"method": "r²SCAN", "program": "our DFT code", "energy_above_hull_meV_per_atom": 1, "magnetic_order": "none"}, "notes_on_the_results": {"notes": ["Part of Hf 5d lies far down, among the s bands, which pull its lower mark down to −10.7 eV, and can pull its centre too, which comes out at −3.67 eV, so neither is given as a value.", "Part of As 4p lies far down, among the s bands, which pull its lower mark down to −7.8 eV, so that isn't given as a value.", "Part of P 3p lies far down, among the s bands, which pull its lower mark down to −7.5 eV, so that isn't given as a value.", "Within 1.5 eV of the Fermi level the density of states, per eV and atom and averaged over about 0.1 eV, is highest (0.79) at −1.35 eV. Within 1.5 eV of the Fermi level it is lowest (0.089) at +0.75 eV."]}, "run_times": {"this_property": ["Our DFT code, r²SCAN single point with density of states (6 atoms, 10×10×10 k-mesh, 19×19×19 k-mesh for the density of states): 60 s on 16 vCPUs (AMD EPYC)."]}}